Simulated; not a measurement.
{"material": "amorphous Ta₆₀La₂₃Al₁₇ oxide", "family": "optical oxide films and glasses", "design": {"base": "Ta", "second": "Al", "second_percent": 17, "third": "La", "third_percent": 23, "fourth": null, "fourth_percent": 0}, "nominal_atomic_percent": {"Al": 5.48, "La": 7.42, "O": 67.74, "Ta": 19.35}, "method": "One cell of this glass, which learned potentials quenched from the melt and DFT then relaxed. One cell's values scatter about the glass's. Springs kept the hot anions from pairing. So fast a quench leaves more disorder than a real glass has, and the composition may really crystallise or unmix. VASP then calculated the cells in r²SCAN+rVV10 at one k-point, without spin. A cell counts as relaxed if no force is over 0.15 eV/Å. A learned potential proposes how the ions follow a strain or a field, and directions in which it slides are pinned. That can leave one cell's modulus a fifth too high. The moduli are Voigt's averages, an upper bound. Neighbours are counted within 1.32 times the cation's usual distance to its three nearest anions, and their means are over the cations. The mean bond length averages each kind of bond's median. The formation energy is from the elements' crystals and molecules, whose runs had their own cutoff and k-meshes, with no correction. The electrons' responses are plain r²SCAN's. The spectrum is of independent electrons on a finer mesh, with the empty bands raised by HSE06's shift. Tauc's line is fitted where α is 30,000 to 200,000 per cm, and no gap is given where it ends well below the cells' lowest transitions. The index is at 633 nm, from ε∞ in a finite field, with that spectrum's dispersion.", "check_against_measurements": {"summary": "Against measurements on dense films and bulk glasses of oxides and oxynitrides, this method's mean error, and its root-mean-square error in a change, were: density 1% low and 5% (45 cases); Young's modulus 18% low and 21% (29 cases); index 1% high and 3% (34 cases); dielectric constant κ 3% low and 37% (76 cases); Tauc gap 13% low and 23% (31 cases, and 1 with no value). Over amorphous materials of all sorts, they were 1% high and 2% for 50 bond lengths, and 1% high and 13% for 53 coordination numbers. No formation energy or thermal conductivity was compared.", "properties": {"density": {"bar": "met", "least_change_taken_as_resolved": "12%"}, "Young's modulus": {"bar": "missed, with an error in a change of 21% (23% among films), against a bar of 11% and 64% for predicting no change", "least_change_taken_as_resolved": "26%"}, "refractive index": {"bar": "missed, with an error in a change of 4.1% among films, against a bar of 3.5% and 19% for predicting no change", "least_change_taken_as_resolved": "7%"}, "dielectric constant κ": {"bar": "missed, with an error in a change of 37% (45% among films), against a bar of 15% and 90% for predicting no change", "least_change_taken_as_resolved": "57%"}, "Tauc gap": {"bar": "missed, with an error in a change of 23%, against a bar of 9% and 39% for predicting no change", "least_change_taken_as_resolved": "26%"}, "mean bond length": {"bar": "missed, with an error in a change of 2.7% among films, against a bar of 2% and 22% for predicting no change", "least_change_taken_as_resolved": "4%"}, "mean coordination number": {"bar": "missed, with an error in a change of 13% (15% among films), against a bar of 10% and 69% for predicting no change", "least_change_taken_as_resolved": "17%"}}}, "atoms_in_the_cell": {"Al": 5, "La": 8, "O": 67, "Ta": 19}, "density_g_per_cm3": 7.14, "youngs_modulus_gpa": 90.483, "mean_coordination": 6.094, "mean_bond_length_angstrom": 2.134, "formation_energy_ev_per_atom": -3.26, "static_dielectric_constant": 19.565, "refractive_index": 2.052, "tauc_gap_ev": 4.949, "bulk_modulus_gpa": 78.699, "shear_modulus_gpa": 34.578, "electronic_dielectric_constant": 4.064, "hse06_gap_between_levels_at_gamma_ev": 4.471, "failures": [], "structure_from_the_learned_potential": {"cubic_cell_side_angstrom": 11.051, "positions_angstrom": {"Al": [[3.343, 8.121, 8.517], [2.936, 8.795, 5.456], [6.978, 6.714, 7.454], [1.604, 3.862, 7.619], [0.988, 0.923, 7.491]], "La": [[7.786, 5.525, 10.731], [0.59, 6.501, 10.441], [0.363, 3.079, 1.239], [5.183, 0.63, 3.328], [1.527, 6.153, 4.233], [10.453, 2.225, 4.933], [6.513, 3.341, 5.942], [3.838, 4.98, 1.484]], "O": [[4.466, 2.199, 5.077], [10.247, 1.399, 7.348], [0.634, 2.805, 8.794], [6.208, 6.573, 1.031], [1.362, 8.741, 4.603], [9.775, 8.839, 3.929], [3.088, 10.111, 10.869], [6.917, 5.639, 5.924], [5.514, 5.865, 3.416], [10.908, 7.967, 6.829], [7.812, 1.48, 6.275], [9.816, 0.038, 4.68], [6.772, 10.285, 7.263], [4.34, 9.953, 5.276], [8.249, 10.212, 9.24], [7.057, 10.419, 4.481], [2.617, 8.272, 7.011], [1.259, 10.944, 8.85], [5.629, 7.715, 6.769], [5.569, 9.103, 0.011], [9.835, 4.088, 10.339], [6.467, 7.885, 4.562], [7.086, 2.867, 0.231], [6.125, 0.512, 9.681], [5.325, 8.997, 2.602], [4.965, 1.477, 1.028], [1.96, 2.211, 6.762], [9.618, 6.694, 8.985], [9.325, 4.29, 7.381], [10.839, 6.646, 2.736], [6.661, 5.422, 8.599], [8.526, 7.375, 6.932], [1.628, 1.96, 4.021], [4.584, 9.393, 8.583], [9.458, 9.931, 7.045], [7.25, 7.999, 8.99], [3.276, 7.404, 1.41], [2.99, 4.16, 8.571], [8.221, 6.483, 3.074], [4.143, 6.619, 9.018], [2.599, 2.615, 1.483], [8.8, 4.147, 1.854], [0.015, 4.095, 3.322], [6.434, 2.842, 3.236], [4.559, 4.966, 6.479], [7.309, 0.546, 2.116], [7.989, 8.878, 2.166], [9.999, 10.244, 1.787], [1.576, 4.98, 0.752], [3.395, 10.683, 2.154], [4.946, 4.239, 10.519], [8.471, 1.855, 9.049], [10.299, 5.826, 5.234], [0.894, 10.836, 6.118], [10.55, 9.077, 9.637], [1.628, 4.4, 5.872], [0.635, 5.428, 8.038], [5.626, 2.955, 8.396], [2.006, 8.246, 9.682], [1.131, 0.576, 0.388], [3.61, 1.719, 9.998], [8.649, 3.796, 4.595], [0.568, 8.581, 0.884], [3.102, 4.421, 3.717], [9.391, 1.655, 2.723], [3.617, 7.309, 4.741], [9.36, 7.114, 0.527]], "Ta": [[7.717, 2.49, 1.997], [10.212, 6.166, 7.098], [9.433, 5.098, 3.534], [8.773, 10.657, 3.078], [10.852, 9.463, 5.472], [9.138, 8.591, 8.502], [2.753, 3.001, 4.978], [6.671, 7.502, 2.584], [6.185, 9.679, 9.39], [8.465, 0.486, 7.659], [6.07, 9.402, 5.72], [3.05, 1.02, 0.642], [4.669, 4.87, 8.661], [5.463, 2.212, 10.171], [1.143, 9.887, 10.358], [10.036, 8.182, 1.913], [5.215, 6.324, 5.215], [9.846, 3.129, 8.751], [4.045, 9.042, 1.2]]}}, "structure_relaxed_by_dft": {"cubic_cell_side_angstrom": 11.021, "positions_angstrom": {"Al": [[3.345, 8.164, 8.496], [2.928, 8.837, 5.459], [6.873, 6.757, 7.472], [1.606, 3.802, 7.603], [0.963, 1.0, 7.54]], "La": [[7.77, 5.483, 10.656], [0.551, 6.486, 10.347], [0.355, 3.084, 1.112], [5.195, 0.641, 3.345], [1.519, 6.154, 4.267], [10.601, 2.131, 4.807], [6.602, 3.383, 6.004], [3.803, 4.988, 1.468]], "O": [[4.59, 2.237, 5.093], [10.176, 1.502, 7.221], [0.687, 2.627, 8.739], [6.22, 6.563, 0.992], [1.357, 8.761, 4.612], [9.772, 8.795, 3.945], [3.063, 10.089, 10.845], [6.862, 5.682, 5.918], [5.49, 5.884, 3.376], [10.824, 7.86, 6.821], [7.607, 1.398, 6.42], [9.751, 0.015, 4.698], [6.867, 10.108, 7.281], [4.339, 9.978, 5.277], [8.281, 10.192, 9.303], [7.061, 10.377, 4.457], [2.566, 8.308, 7.01], [1.125, 10.876, 8.84], [5.524, 7.699, 6.74], [5.556, 9.175, 0.013], [9.907, 4.126, 10.279], [6.425, 7.851, 4.557], [7.073, 2.85, 0.173], [6.218, 0.597, 9.473], [5.344, 8.977, 2.585], [4.981, 1.442, 0.972], [2.055, 2.202, 6.756], [9.503, 6.644, 8.957], [8.974, 4.309, 7.346], [10.801, 6.572, 2.76], [6.582, 5.435, 8.576], [8.42, 7.397, 6.9], [1.838, 1.951, 4.017], [4.556, 9.462, 8.545], [9.509, 9.945, 7.107], [7.196, 7.983, 8.995], [3.291, 7.379, 1.444], [2.841, 4.332, 8.655], [8.196, 6.409, 3.085], [4.179, 6.676, 8.974], [2.619, 2.653, 1.437], [8.825, 4.088, 1.792], [0.081, 4.024, 3.261], [6.442, 2.839, 3.16], [4.501, 4.931, 6.485], [7.285, 0.506, 2.085], [8.001, 8.823, 2.178], [10.003, 10.171, 1.771], [1.549, 5.005, 0.713], [3.396, 10.679, 2.161], [4.905, 4.213, 10.484], [8.611, 1.925, 9.105], [10.239, 5.733, 5.201], [0.869, 10.883, 6.116], [10.523, 8.935, 9.664], [1.67, 4.409, 5.888], [0.297, 5.068, 7.999], [5.536, 3.004, 8.339], [2.015, 8.227, 9.671], [1.124, 0.584, 0.405], [3.597, 1.663, 9.934], [8.702, 3.689, 4.553], [0.595, 8.51, 0.911], [3.173, 4.487, 3.763], [9.395, 1.589, 2.673], [3.594, 7.342, 4.745], [9.34, 7.052, 0.54]], "Ta": [[7.715, 2.431, 1.932], [9.98, 6.094, 7.02], [9.44, 5.01, 3.463], [8.76, 10.6, 3.059], [10.818, 9.457, 5.508], [9.102, 8.568, 8.503], [2.878, 3.038, 5.023], [6.658, 7.448, 2.581], [6.178, 9.693, 9.345], [8.472, 0.522, 7.746], [6.069, 9.375, 5.71], [3.05, 1.02, 0.645], [4.603, 4.886, 8.628], [5.438, 2.216, 10.108], [1.118, 9.843, 10.372], [10.012, 8.122, 1.927], [5.154, 6.298, 5.193], [9.898, 3.235, 8.64], [4.037, 9.03, 1.212]]}}, "run_times": ["melt and quench on the learned potential PET-MAD-S 1.6 (with VASP's single points, to correct its pressure), 6 runs (99 to 100 atoms): 6,842 to 8,687 s each on 4 vCPUs (AMD EPYC).", "r²SCAN+rVV10 relaxation in VASP, 6 runs (99 to 100 atoms): 791 to 4,302 s each on 16 vCPUs (AMD EPYC, Intel Xeon).", "r²SCAN response to a field in VASP, 4 runs (99 to 100 atoms): 2,914 to 3,798 s each on 16 vCPUs (AMD EPYC).", "r²SCAN+rVV10 force constants in VASP, 4 runs (99 to 100 atoms): 870 to 976 s each on 16 vCPUs (AMD EPYC).", "r²SCAN+rVV10 elastic constants in VASP, 6 runs (99 to 100 atoms): 927 to 4,276 s each on 16 vCPUs (AMD EPYC, Intel Xeon).", "HSE06 levels in VASP, 4 runs (99 to 100 atoms): 320 to 393 s each on 16 vCPUs (AMD EPYC).", "r²SCAN optical spectrum in VASP, 4 runs (99 to 100 atoms): 644 to 1,413 s each on 16 vCPUs (AMD EPYC, Intel Xeon)."]}